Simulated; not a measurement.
{"formula": "MnGe", "space_group": "P2_13", "property": "dilute substitutional solute", "of": {"solute": "B", "on_the_site_of": "Ge"}, "method": {"name": "r²SCAN supercell, relaxed in a fixed cell and corrected for its strain", "program": "dft", "known_error": "In pure non-magnetic metals, plain r²SCAN missed 22 measured heats of solution by 0.13 eV on average and up to 0.5, 32 changes of volume by 0.6 Å³ and up to 3.8, with transition metals' the worst, and 18 bindings with a vacancy by 0.07 eV and up to 0.2, and all three heats at saturation were 0.3 to 0.7 eV too high; no compound was checked; no magnet was checked in this functional."}, "notes": ["One atom of B took the place of one of Ge in an antiferromagnetic supercell of 64 atoms that repeats every 9.7 Å, and the atoms were relaxed in the fixed cell. Each of two unlike sites was calculated.", "The remaining notes are on the crystal's structure and ground state.", "A real form can lie above another if it is made at high pressure or temperature. DFT can also misrank two forms, as r²SCAN puts rutile above anatase, and hcp Co above bcc.", "A non-collinear magnetic order, of which none was calculated, may be lower.", "r²SCAN can give a metal moments that are too large, or that the real one lacks, and can choose the wrong order.", "r²SCAN's large moments on Mn made several metals' volumes over 5% too large in our tests."], "caution": "Some of these results are doubtful; see the notes after them.", "structure": {"cell": {"a": 4.855}, "sites": [["Mn", "4a", 0.3619, 0.3619, 0.3619], ["Ge", "4a", 0.6558, 0.6558, 0.6558]], "relaxed_in": "r²SCAN", "starting_structure": "a calculated one from the Materials Project"}, "values": {"replaces": "Ge", "heat_of_solution_from_its_element_eV": 1.33, "chemical_potential_of_the_replaced_atom_for_that_heat_from_its_element_eV": 0.0, "heat_of_solution_at_saturation_eV": 1.95, "change_of_volume_Å3_per_solute_atom": -10.1, "solute_moment_μB": 0.1}, "ground_state": {"method": "r²SCAN", "program": "dft", "energy_above_hull_meV_per_atom": 88, "magnetic_order": "antiferromagnetic"}, "notes_on_the_results": {"notes": ["Its heat of solution on Ge is 1.33 eV, counted from α-rhombohedral B (space group R-3m). By these energies the host lies above a mixture of other phases, and so can't grow in equilibrium. The conditions that those would set stand in for its growth, with a chemical potential, counted from the element at 0 K, of 0.00 eV for Ge. The heat would be 1.35 eV on Ge. At saturation the heat on Ge is 1.95 eV, with chemical potentials, counted from the elements at 0 K, of −0.63 eV for B and 0.00 eV for Ge, in equilibrium with elemental Ge, solid Mn₅Ge₃ from the Materials Project and solid MnB from the Materials Project. The higher the heat at saturation, the less dissolves there. The other elements' sites weren't calculated, and may be cheaper. The host lies 88 meV per atom above its competing phases of other formulas, and is taken as level with them for the chemical potentials, which is a convention: setting them by the host and some of those phases could move a heat by many times that much.", "With the B on Ge, relaxing moves the nearest atoms: 7 Mn by between 0.27 Å inwards and 0.01 Å outwards. The B ends 0.33 Å off the site, and as nearest neighbours has 7 Mn at 2.21 to 3.01 Å and 2 Ge at 2.67 to 2.78 Å. By the cell's stress and the host's bulk modulus, each atom of B would shrink the crystal by 10.1 Å³, or 70% of a mean atom's volume. For the fixed cell's strain, 0.02 eV has been taken off its energy there. For a large misfit, larger cells changed the heats by up to 0.2 eV in our three tests, and may change them by more. The B has a moment of 0.14 μB. A real solute's may fluctuate or be screened, which this calculation can't show, and its size and heat depend on it. The cell has a net moment of 0.44 μB, against the solute's.", "On Ge the B would change the volume by −7.2 Å³, ends 0.83 Å off the site, has next to no moment, and has 4 Mn at 2.11 to 2.34 Å and 2 Ge at 2.32 to 2.49 Å.", "No site between the atoms was calculated, and B usually prefers one in a metal. Each cell was relaxed again after the B had been pushed 0.3 Å off its place, so that no symmetry could hold it. That gained no more than 0.02 eV. A lower form may still have been missed. Zero-point motion and the entropy of vibrations are left out.", "The remaining notes are on the crystal's structure and ground state.", "Another structure of this formula, one built by analogy with a form of NiGe, in space group P6_3/mmc, lies 57 meV per atom below the crystal.", "In its magnetic order, a distortion strains the crystal by up to 1.0% and shifts atoms by up to 0.04 Å, which is averaged out in the structure that is given."]}, "run_times": {"this_property": ["Choice of a supercell: 2 s on 16 vCPUs (Intel Xeon).", "r²SCAN single point (16 atoms, 576 k-points, spin-polarised): 50 s on 16 vCPUs (AMD EPYC).", "r²SCAN single point, 4 runs (spin-polarised): from 41 s (16 atoms, 576 k-points) to 10 min (64 atoms, 144 k-points) on 16 vCPUs (AMD EPYC), summing to 21 min.", "r²SCAN relaxation in a fixed cell, 6 runs (64 atoms, 16 k-points, spin-polarised): from 2.1 min (4 steps) to 5.5 min (12 steps) on 16 vCPUs (AMD EPYC), summing to 20 min.", "Together these used 11 vCPU-hours.", "Its runs, timed or not, include those on the perfect crystal, but not any shared ones behind its elements' energies and its competing phases."]}}